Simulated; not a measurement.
{"formula": "LaCoSeO6", "space_group": "P312", "property": "surface energy and band edges", "of": {"face": "(1 1 -2 2)", "termination": "O, with 2 O at 0.73 Å beneath it as cut"}, "method": {"name": "r²SCAN+U (U = 2.3 eV on Co) on a slab, with HSE06 for the band edges that are marked so", "program": "dft", "known_error": "In our tests on ten faces, ionisation energies were on average 0.4 eV off in HSE06 and 0.8 in r²SCAN, and up to 1.1 and 1.7 too low (MgO), and seven faces' affinities 0.3 and 0.4 eV off on average, and up to 0.9 and 1.2; the surface energy is untested. No slab in those tests had a U."}, "notes": ["The slab has no spin, so any moment that Co would take up at the face is left out.", "The band edges are the crystal's own, and leave out the face's states in the gap.", "The cut isn't flat, but goes round some atoms.", "The cut breaks 6.6 La–O (2.43 Å), 3.3 Co–O (1.90 Å) and 3.3 Se–O (1.80 Å) bonds per nm², for the two new faces together.", "With a U, the d or f electrons at a face may have several states, and no other was sought.", "The slab is bare and stoichiometric. A learned potential (PET-OMat) chose its cut and starting positions, from which r²SCAN+U relaxed it, with its middle held. A reconstruction may have been missed.", "The remaining notes are on the crystal's structure and ground state.", "In a compound of low-spin Fe, Co or Ni without moments, the gap in r²SCAN+U can be too wide as well as too narrow."], "caution": "Some of these results are doubtful; see the notes after them.", "structure": {"cell": {"a": 4.898, "c": 5.225}, "sites": [["La", "1a", 0, 0, 0], ["Co", "1d", "1/3", "2/3", 0.5], ["Se", "1f", "2/3", "1/3", 0.5], ["O", "6l", 0.383, 0.0144, 0.6968]], "relaxed_in": "r²SCAN+U (U = 2.3 eV on Co)", "starting_structure": "a guess, made by putting other elements into another crystal's structure, and relaxing or resizing it with learned potentials", "slab": {"atoms": 81, "thickness_A": 16.1, "surface_cell": {"a": 7.16, "b": 8.48, "gamma": 90.0}}}, "values": {"surface_energy_J_per_m2": 1.13, "ionisation_energy_eV": 6.41, "electron_affinity_eV": 3.44, "ionisation_energy_hse06_eV": 7.19, "electron_affinity_hse06_eV": 2.88, "gap_at_face_eV": 1.95, "filled_surface_states_above_valence_top_eV": 0.12, "empty_surface_states_below_conduction_bottom_eV": 0.9, "tensile_surface_stress_averaged_over_directions_N_per_m": 2.0, "outer_atoms_move_out_from_slab_middle_A": {"O": -0.17}}, "ground_state": {"method": "r²SCAN+U", "program": "dft", "energy_above_hull_meV_per_atom": 38, "magnetic_order": "none"}, "notes_on_the_results": {"notes": ["The band edges in HSE06 rest on its gap for the crystal, of 4.31 eV. If this gap lies between the filled and the empty d levels of Co, HSE06 may overstate it, since in pyrite it sets such levels over 1 eV farther apart than GW does (Zhang and Jiang, 2021, Front. Chem. 9, 747972).", "The surface stress isn't converged with thickness: a thinner slab gives 2.4 N/m."]}, "run_times": {"this_property": ["The learned potential PET-OMat, first guess at the structure, which DFT may not use (9 atoms): 9 s on 4 vCPUs (Intel Xeon).", "The learned potential PET-OMat, screening and relaxations of candidate slabs, 4 runs (at most 128 atoms): from 83 s (1 face) to 6.5 min (13 faces) on 16 vCPUs (AMD EPYC), summing to 11 min.", "r²SCAN+U relaxation in a fixed cell, 6 runs (cell with vacuum): from 21 s (27 atoms, 16 k-points, 6 steps) to 1.9 min (81 atoms, 6 k-points, 9 steps) on 16 vCPUs (Intel Xeon), summing to 5.8 min.", "r²SCAN+U single point, 12 runs: from 22 s (45 atoms, 20 k-points, cell with vacuum) to 11 min (108 atoms, 48 k-points, cell with vacuum) on 16 vCPUs (Intel Xeon), summing to 24 min.", "r²SCAN+U single point, 9 runs: from 14 s (9 atoms, 126 k-points) to 52 s (27 atoms, 20 k-points, cell with vacuum) on 4 vCPUs (Intel Xeon), summing to 4.0 min.", "r²SCAN+U single point with band energies, 3 runs (cell with vacuum): from 46 s (45 atoms, 20 k-points, bands at 38 k-points) to 2.1 min (81 atoms, 9 k-points, bands at 16 k-points) on 16 vCPUs (Intel Xeon), summing to 4.9 min.", "r²SCAN+U single point with band energies, 2 runs (9 atoms, bands at 1 k-point): 6 s (96 k-points) and 6 s (81 k-points) on 4 vCPUs (Intel Xeon).", "HSE06 single point with band energies (9 atoms, 96 k-points, bands at 3 k-points): 21 s on 16 vCPUs (AMD EPYC).", "HSE06 single point, 3 runs (cell with vacuum): from 36 s (27 atoms, 9 k-points) to 73 s (45 atoms, 6 k-points) on 16 vCPUs (Intel Xeon), summing to 2.8 min.", "Together these used 13 vCPU-hours.", "These runs were for 5 cuts of its faces together."]}}